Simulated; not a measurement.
{"formula": "Hf3Zr2Ga3", "space_group": "P6_3/mcm", "property": "Bader charges", "method": {"name": "r²SCAN, with Bader's analysis of the density", "program": "our DFT code", "known_error": "In our tests on over 100 crystals, our DFT code's and VASP's mean charges of an element differed by 0.01 e in the median, and by about 0.3 e at most, in perchlorates, where our DFT code's match a calculation with all the electrons."}, "notes": ["A Bader charge is not an oxidation state: in a salt it's usually smaller, and in an alloy it also counts how the atoms share the space.", "Our own script averages the atoms' charges, and gives any maximum of the density on a bond between two like atoms of a non-metal or metalloid to those atoms.", "Electrons between the atoms, as in an electride, count as an atom's unless the density has a maximum there.", "The values leave out spin–orbit coupling."], "caution": "The crystal's structure or ground state is in some doubt; see the notes after the results.", "structure": {"cell": {"a": 8.013, "c": 5.712}, "sites": [["Hf", "6g", 0.2413, 0, 0.25], ["Zr", "4d", "1/3", "2/3", 0], ["Ga", "6g", 0.6086, 0, 0.25]], "relaxed_in": "r²SCAN", "starting_structure": "a calculated one, made by putting other elements into a structure from the Materials Project or the Crystallography Open Database and relaxing it with the learned potential PET-OMat"}, "values": {"mean_charges_e": {"Hf": 1.07, "Zr": 1.12, "Ga": -1.82}, "mean_basin_volumes_Å3": {"Hf": 18.6, "Zr": 15.7, "Ga": 23.8}}, "ground_state": {"method": "r²SCAN", "program": "our DFT code", "energy_above_hull_meV_per_atom": 20, "magnetic_order": "ferromagnetic"}, "notes_on_the_results": {"notes": ["The remaining notes are on the crystal's structure and ground state.", "DFT often gives a metal weak moments that the real one lacks, so this one's may not be real."]}, "run_times": {"this_property": ["Our DFT code, r²SCAN single point with Bader charges (16 atoms, 324 k-points, spin-polarised): 81 s on 16 vCPUs (Intel Xeon)."]}}